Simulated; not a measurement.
{"formula": "Ca3PaPu2N6", "space_group": "C2/m", "property": "electric field gradients and quadrupole couplings", "method": {"name": "r²SCAN", "program": "dft", "known_error": "In our tests on 74 crystals, none a known magnet or with a U, 83 quadrupole couplings lay typically 10% from the measured ones, but small ones can be far off, and in four salts with nearly degenerate d orbitals Fe's Mössbauer splittings were mostly 1.6 to 3 times too large."}, "notes": ["The gradients are for atoms at rest. Vzz is the tensor's principal value of largest size. A coupling is the size of eQVzz/h, for the isotope's tabulated quadrupole moment Q (Stone, IAEA, INDC(NDS)-0833, 2021). A site's number counts its element's sites in the structure's order.", "Spin–orbit coupling is left out, which can move the gradients at and beside Pa and Pu. In our tests it moved some heavy elements' by next to nothing, and Bi's in Bi₂Se₃ by over half.", "The gradients are those of the magnetic state, whose order, uneven filling of the orbitals or slight distortion can give a site a gradient or an asymmetry that the structure's symmetry forbids. Where it makes a site's atoms differ, the largest is given. An NQR line leaves out the hyperfine field of that order, which would split it.", "The remaining notes are on the crystal's structure and ground state.", "Few compounds of Pa have been made, so a missing competing phase is likelier than usual.", "A partly filled 5f shell has several states in r²SCAN, and a calculation can end in one that is up to 0.1 eV per atom above the lowest, with another gap and another ranking of the magnetic orders. In our tests, r²SCAN's volumes for metals with moments on plutonium ran from 6% too small to 10% too large.", "The ground state's moments on plutonium are the spins alone, without the orbital moments that spin–orbit coupling brings. The real moments on plutonium, and their order, may be quite different, and in many such metals they vanish.", "DFT can miss strong correlation in the 5f bands of protactinium and plutonium, so the real states at the Fermi level may be quite different.", "r²SCAN can give a metal moments that are too large, or that the real one lacks, and can choose the wrong order."], "caution": "Some of these results are doubtful; see the notes after them.", "values": {"sites": {"Ca1": {"Vzz_1e21_V_per_m2": -1.61, "asymmetry": 0.55, "isotope": "43Ca", "quadrupole_coupling_size_MHz": 1.59, "highest_NQR_line_MHz": 0.33}, "Ca2": {"Vzz_1e21_V_per_m2": -1.32, "asymmetry": 0.18, "isotope": "43Ca", "quadrupole_coupling_size_MHz": 1.3, "highest_NQR_line_MHz": 0.278}, "Pa": {"Vzz_1e21_V_per_m2": null}, "Pu": {"Vzz_1e21_V_per_m2": null}, "N1": {"Vzz_1e21_V_per_m2": -0.98, "asymmetry": 0.24, "Vzz_axis": "at 22° to its shortest bond (to Pa)", "isotope": "14N", "quadrupole_coupling_size_MHz": 0.484, "highest_NQR_line_MHz": 0.392}, "N2": {"Vzz_1e21_V_per_m2": 0.9, "asymmetry": 0.78, "Vzz_axis": "at 68° to its shortest bond (to Pa)", "isotope": "14N", "quadrupole_coupling_size_MHz": 0.445, "highest_NQR_line_MHz": 0.42}}}, "structure": {"cell": {"a": 6.13, "b": 10.581, "c": 6.046, "beta": 109.42}, "sites": [["Ca", "2a", 0, 0, 0], ["Ca", "4g", 0, 0.3332, 0], ["Pa", "2d", 0, 0.5, 0.5], ["Pu", "4h", 0, 0.1659, 0.5], ["N", "4i", 0.2559, 0, 0.7221], ["N", "8j", 0.236, 0.3376, 0.7189]], "relaxed_in": "r²SCAN", "starting_structure": "a calculated one from the Alexandria database"}, "ground_state": {"method": "r²SCAN", "program": "dft", "energy_above_hull_meV_per_atom": 21, "magnetic_order": "ferromagnetic", "kind_of_order_is_decided_in_this_method": false}, "notes_on_the_results": {"notes": ["In 10²¹ V/m², Vzz comes out as +30.0 (asymmetry 0.19) at Pa and +35.4 (asymmetry 0.37) at Pu. That isn't given as a value, since the f shell may be partly filled, and this calculation can't be relied on for which of its orbitals are filled.", "By Löwdin's projections, N1's p orbital along the axis of Vzz holds 1.38 electrons, and the two across it 1.37 each on average; N2's p orbital along the axis of Vzz holds 1.36 electrons, and the two across it 1.38 each on average. These counts move charge from anions to cations, so they compare only between sites with like neighbours, and to about 0.03 electron. In our tests an imbalance of under 0.2 electron followed the gradient poorly.", "At Ca1 and Ca2, a coarser mesh of k-points may change the gradient by up to a quarter, or by 0.04 × 10²¹ V/m² where it is small.", "The remaining notes are on the crystal's structure and ground state.", "The magnetic order is undecided, since the lowest states are too close to rank with confidence."]}, "run_times": {"this_property": ["r²SCAN single point with electric field gradients, 2 runs (12 atoms, spin-polarised): 2.7 min (8×8×8 k-mesh) and 4.6 min (972 k-points) on 16 vCPUs (Intel Xeon).", "r²SCAN single point (12 atoms, 8×8×8 k-mesh, spin-polarised): 2.2 min on 16 vCPUs (Intel Xeon).", "Together these used 2.5 vCPU-hours."]}}